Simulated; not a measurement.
{"stack_from_the_bottom_up": "RuAl(110) | 4 atomic planes of Mo(110) | RuAl(110)", "subject": "The electrical resistance and the adhesion of a thin crystalline layer between two conductors, as at the floor of a via in a chip's wiring.", "series": ["Conductors on both sides of 4 atomic planes of Mo(110) (what changes is the conductor, and with it the match of the lattices)", "Liners between two crystals of RuAl(110) (what changes is the liner, which is one sheet, a film of about 1 nm, or a few such films)"], "method": {"structure": "Plane-wave PAW r²SCAN in our DFT code, at 0 K, with a smooth cutoff centred on 450 eV and no spin–orbit coupling. The slab has 56 atoms and 26 Å², with vacuum beyond it and a dipole correction. Its crystals share one plane lattice, at which each bulk was relaxed along the normal. Each lead's outer planes keep that bulk's spacing, and the upper ones move as one block. The rest was relaxed with 30 k-points in the plane and 0.2 eV of Gaussian smearing, without spin.", "search": "The learned potentials PET-MAD-XS and PET-MAD proposed forms, in 360 relaxations and short anneals. Those varied each crystal's translation and twin, and the number of each lead's atoms at its face (by whole formula units), which come from or go to its bulk. 2 of 2 independent searches ended within 0.01 J/m² of PET-MAD's lowest. r²SCAN relaxed 2 forms, and the lowest that kept both leads' crystals whole is given. The faces, their terminations and orientation, and the repeat were chosen, and not searched. The interfaces were kept sharp, so mixing and reaction weren't tried.", "resistance": "Landauer transmission at zero bias between two semi-infinite perfect crystals, from plane-wave PAW DFT in our DFT code, in r²SCAN, PBEsol and LAK (the meta-GGA of Lebeda, Aschebrock and Kümmel), all on one structure. The junction's potential comes from a slab of 96 atoms, with about 15 Å or more of each crystal, k-points that span 38 Å or more, a Gaussian smearing of 0.1 eV and no search for lower electronic states. Each crystal's potential comes from a bulk run of its own. The plane waves fade out smoothly around 450 eV in r²SCAN, 360 eV in PBEsol and 570 eV in LAK. The conductance per area, G, is averaged over the electrons' energies at 300 K, with the atoms at rest, and is summed over 202 inequivalent k-points in r²SCAN, on a fixed mesh of 20×20. With G₁ and G₂ the perfect crystals' ballistic conductances, the specific resistance is 1/G − (1/G₁ + 1/G₂)/2, a formula that takes the arriving electrons' directions to be randomised. 1 fΩ m² is 10⁻¹⁵ Ω m².", "adhesion": "The work of adhesion parts two materials. A bare lead is left with a perfect, pure face, for which any atoms come from or go to its bulk, and a film stays on its other side. The stack has the same layers from both ends, so only its upper side was parted. Each half keeps the stack's plane lattice, and was shaken and relaxed by r²SCAN, with no search for reconstructions. The energies are single points with 64 k-points and 0.15 eV of smearing, extrapolated to none, each with a search for lower electronic states, which tries other magnetic orders in r²SCAN only. PBEsol and RPBE use r²SCAN's structures, scaled evenly to their own mean volume of the two leads."}, "checks_and_errors": {"resistance": "This method missed its lab check. On sharp joins of 27 pairs of elemental metals, the main method differed from the resistances measured in cold, mostly sputtered multilayers by a factor of 1.8 on average, with 16 too high, and several off by over threefold. A magnet counted by a quarter of the sum of its two spins' resistances. Without the 4 pairs that mix most in those samples the mean factor was 1.6. Where two pairs' measurements differ by over 75%, it ordered them rightly 83% of the time. Through a layer of h-BN it was many orders of magnitude under the one measurement, whose transferred sheet may not have been in clean contact. We found no usable measurement for a conducting liner, a residue or a compound's join. As a second code, SIESTA with TBtrans repeated 88 of our smaller junctions in PBEsol, on the same structures and by the same formula. Of those, 53 had a liner or residue, and 81 were drawn at random. It gave no result on 2 more. It hadn't finished 2 more. Our DFT code's whole resistance differed from SIESTA's by a median 1.9%, and by at most 17%.", "adhesion": "Works of adhesion missed our lab check, on 12 similar pairs, nearly all with Cu. Clean cells at 0 K differed from the measurements, most of which were made hot, by 99% of their size on average (10 too high).", "our_tests_of_these_stacks": "In 12 stacks, longer leads with refined k-points moved the resistance by under 4%, but by 9% through graphene. In eight, denser k-points moved the work by under 1%. Relaxing 4 Å more of each lead moved the work by up to 3%, and the resistance by up to 4% in six joins and by 5, 9 and 21% through three crystalline films. In 11 such stacks drawn at random, a search of twice the effort from another seed found a form over 0.01 J/m² lower once, by 0.08 J/m². The match matters more: Mo(001) | TiN(001) | Mo(001) had about three times the resistance and twice the adhesion with Mo[100] along TiN[110], atom for atom, as with their cube axes aligned, at 8:9 cells. ", "limits": "The film has no vacancies or grain boundaries, and its atoms are at rest, so it lacks a real film's own resistivity, and its resistance needn't rise with its thickness. A real liner is often amorphous, off its formula or oxidised. A small repeat has no widely spaced misfit dislocations, and fixes the crystals' orientation and strain."}, "layers_in_r²SCAN": {"lower RuAl": {"crystal": "CsCl type", "surface_cells": 2, "principal_strains_in_the_plane_percent": [1.9, 1.9], "strain_along_the_normal_percent": -1.3}, "Mo": {"crystal": "bcc", "surface_cells": 4, "principal_strains_in_the_plane_percent": [-3.5, -3.5], "height_from_its_lowest_atom_to_its_highest_A": 6.99, "mean_and_largest_distance_of_an_atom_from_its_crystal's_site_A": [0.04, 0.06], "least_angle_between_its_closest_rows_and_those_of_the_crystal_below_deg": 0}, "upper RuAl": {"crystal": "CsCl type", "surface_cells": 2, "principal_strains_in_the_plane_percent": [1.9, 1.9], "strain_along_the_normal_percent": -1.3, "least_angle_between_its_closest_rows_and_those_of_the_crystal_below_deg": 0}, "atoms_added_to_the_lower_and_the_upper_lead's_perfect_face": [0, 0]}, "resistance": {"by_method": {"r²SCAN": {"specific_resistance_fOhm_m2": 5.3, "conductance_per_fOhm_m2": 0.1652, "perfect_crystal's_ballistic_conductance_per_fOhm_m2": 1.33, "percent_of_channels_reflected": 87.6, "change_in_the_resistance_on_every_other_k_point_percent": -3.3}, "PBEsol": {"specific_resistance_fOhm_m2": 4.84, "conductance_per_fOhm_m2": 0.1789, "perfect_crystal's_ballistic_conductance_per_fOhm_m2": 1.34, "percent_of_channels_reflected": 86.6, "change_in_the_resistance_on_every_other_k_point_percent": -5.1}, "LAK": {"specific_resistance_fOhm_m2": 5.89, "conductance_per_fOhm_m2": 0.1504, "perfect_crystal's_ballistic_conductance_per_fOhm_m2": 1.32, "percent_of_channels_reflected": 88.6, "change_in_the_resistance_on_every_other_k_point_percent": -4.1}}, "range_across_methods_as_percent_of_their_mean": 19.6, "what_it_adds_to_a_via_of_10_by_10_nm_in_r²SCAN_ohm": 53.0}, "adhesion": {"Mo | upper RuAl": {"work_of_adhesion_J_m2": {"r²SCAN": 5.54, "PBEsol": 5.71, "RPBE": 4.75}, "work_functions_of_the_parted_faces_in_r²SCAN_eV": {"lower half": 4.72, "upper half": 4.74}}}, "with_copper_for_comparison": {"Cu(111) | 4 atomic planes of Mo(110) | Cu(111)": {"specific_resistance_fOhm_m2": {"r²SCAN": 1.44, "PBEsol": 1.34, "LAK": 1.55}, "work_of_adhesion_J_m2": {"r²SCAN": 3.59, "PBEsol": 3.83, "RPBE": 2.86}}}, "bonds_and_charges_in_r²SCAN": {"lower RuAl | Mo": {"spacing_of_the_two_first_layers_A": 2.22, "their_ranges_of_heights_A": [0.12, 0.1], "pairs_of_the_two_materials": {"Al-Mo": {"shortest_A": 2.78, "within_3.19_A": {"per_nm2": 30.6, "mean_A": 2.94}}, "Ru-Mo": {"shortest_A": 2.6, "within_3.48_A": {"per_nm2": 30.6, "mean_A": 2.84}}}, "atoms_at_the_interface": {"lower RuAl": {"Al": {"atoms": 2, "mean_bader_charge_e": 1.93, "mean_hirshfeld_moment_muB": 0.0}, "Ru": {"atoms": 2, "mean_bader_charge_e": -1.78, "mean_hirshfeld_moment_muB": 0.0}}, "Mo": {"Mo": {"atoms": 4, "mean_bader_charge_e": 0.03, "mean_hirshfeld_moment_muB": 0.0}}}}, "Mo | upper RuAl": {"spacing_of_the_two_first_layers_A": 2.22, "their_ranges_of_heights_A": [0.1, 0.12], "pairs_of_the_two_materials": {"Mo-Al": {"shortest_A": 2.78, "within_3.19_A": {"per_nm2": 30.6, "mean_A": 2.94}}, "Mo-Ru": {"shortest_A": 2.6, "within_3.48_A": {"per_nm2": 30.6, "mean_A": 2.84}}}, "atoms_at_the_interface": {"Mo": {"Mo": {"atoms": 4, "mean_bader_charge_e": 0.03, "mean_hirshfeld_moment_muB": 0.0}}, "upper RuAl": {"Ru": {"atoms": 2, "mean_bader_charge_e": -1.78, "mean_hirshfeld_moment_muB": 0.0}, "Al": {"atoms": 2, "mean_bader_charge_e": 1.93, "mean_hirshfeld_moment_muB": 0.0}}}}, "the leads' deeper relaxed planes": {"lower RuAl": {"Al": {"atoms": 4, "mean_bader_charge_e": 2.06, "mean_hirshfeld_moment_muB": 0.0}, "Ru": {"atoms": 4, "mean_bader_charge_e": -2.19, "mean_hirshfeld_moment_muB": 0.04}}, "upper RuAl": {"Ru": {"atoms": 4, "mean_bader_charge_e": -2.19, "mean_hirshfeld_moment_muB": 0.04}, "Al": {"atoms": 4, "mean_bader_charge_e": 2.06, "mean_hirshfeld_moment_muB": 0.0}}}, "net_bader_charge_e_per_nm2": {"lower RuAl": -0.6, "Mo": 1.3, "upper RuAl": -0.6}}, "notes": ["r²SCAN found moments of up to 0.4 μB in the stack, 0.4 μB in the lower half and 0.5 μB in the upper half, counting the slab's far faces. The other methods' single points lost them, so those moments may be an artefact of r²SCAN."], "structure": {"about": "The relaxed slab. Its first 8 atoms and its next 8 are perfect crystal, which the lower and the upper lead continue.", "cell_A": [[5.2636, 0.0, 0.0], [1.7545, 4.9626, 0.0], [0.0, 0.0, 42.0]], "atoms_A": [["Al", 2.632, 0.0, 8.582], ["Al", 0.877, 2.481, 8.582], ["Ru", 0.0, 0.0, 8.582], ["Ru", 3.509, 2.481, 8.582], ["Al", 2.632, 3.722, 6.5], ["Al", 4.386, 1.241, 6.5], ["Ru", 5.264, 3.722, 6.5], ["Ru", 1.755, 1.241, 6.5], ["Ru", 4.385, 1.24, 32.429], ["Ru", 2.63, 3.721, 32.429], ["Al", 1.753, 1.24, 32.429], ["Al", 5.262, 3.721, 32.429], ["Ru", 0.876, 2.48, 34.51], ["Ru", 2.63, -0.001, 34.51], ["Al", 3.508, 2.48, 34.51], ["Al", -0.001, -0.001, 34.51], ["Al", 2.632, 3.722, 14.781], ["Al", 4.386, 1.241, 14.781], ["Ru", 5.264, 3.722, 14.906], ["Ru", 1.755, 1.241, 14.906], ["Al", 0.877, 2.481, 12.71], ["Al", 2.632, 0.0, 12.71], ["Ru", 3.509, 2.481, 12.752], ["Ru", 0.0, 0.0, 12.752], ["Al", 4.386, 1.24, 10.661], ["Al", 2.631, 3.722, 10.661], ["Ru", 1.754, 1.24, 10.64], ["Ru", 5.263, 3.722, 10.64], ["Mo", 0.0, 0.0, 17.115], ["Mo", 2.632, 0.0, 17.01], ["Mo", 0.877, 2.482, 17.01], ["Mo", 3.509, 2.482, 17.115], ["Mo", 2.63, 3.721, 19.323], ["Mo", 5.262, 3.721, 19.385], ["Mo", 1.753, 1.239, 19.385], ["Mo", 4.385, 1.239, 19.323], ["Mo", 3.507, 2.48, 21.686], ["Mo", 0.875, 2.48, 21.624], ["Mo", 2.63, -0.002, 21.624], ["Mo", -0.002, -0.002, 21.686], ["Mo", 4.386, 1.24, 23.894], ["Mo", 1.754, 1.24, 23.999], ["Mo", 5.263, 3.722, 23.999], ["Mo", 2.631, 3.722, 23.894], ["Ru", 0.876, 2.481, 26.104], ["Ru", 2.631, 0.0, 26.104], ["Al", 3.508, 2.481, 26.228], ["Al", -0.001, -0.001, 26.228], ["Ru", 2.631, 3.721, 28.258], ["Ru", 4.385, 1.24, 28.258], ["Al", 5.263, 3.721, 28.3], ["Al", 1.754, 1.24, 28.3], ["Ru", 2.63, -0.001, 30.37], ["Ru", 0.876, 2.48, 30.37], ["Al", -0.002, -0.001, 30.349], ["Al", 3.508, 2.48, 30.349]]}, "run_times": ["r²SCAN relaxation of a bulk crystal, in our DFT code (2 atoms): 8 s on 16 vCPUs (AMD EPYC).", "r²SCAN relaxation of a bulk crystal, in our DFT code (1 atoms): 4 s on 8 vCPUs (AMD EPYC).", "r²SCAN relaxation of the bulk crystals on their common plane lattice, in our DFT code (2 atoms): 79 s on 16 vCPUs (Intel Xeon).", "search for the stack's forms with the learned potentials PET-MAD-XS and PET-MAD, 2 runs (56 atoms): 168 to 224 s each on 16 vCPUs (AMD EPYC, Intel Xeon).", "r²SCAN relaxation of the stack, in our DFT code, 2 runs (56 atoms): 179 to 279 s each on 16 vCPUs (AMD EPYC, Intel Xeon).", "r²SCAN single point, in our DFT code, 4 runs (20 to 56 atoms): 192 to 985 s each on 16 vCPUs (AMD EPYC, Intel Xeon).", "r²SCAN relaxation of one of the parted halves, in our DFT code, 3 runs (20 to 36 atoms): 16 to 73 s each on 16 vCPUs (AMD EPYC, Intel Xeon).", "PBEsol relaxation of a bulk crystal, in our DFT code (2 atoms): 9 s on 16 vCPUs (AMD EPYC).", "PBEsol single point, in our DFT code, 3 runs (20 to 56 atoms): 77 to 242 s each on 16 vCPUs (AMD EPYC, Intel Xeon).", "RPBE relaxation of a bulk crystal, in our DFT code (2 atoms): 11 s on 16 vCPUs (AMD EPYC).", "RPBE single point, in our DFT code, 3 runs (20 to 56 atoms): 129 to 308 s each on 16 vCPUs (AMD EPYC, Intel Xeon 6975P-C).", "r²SCAN transmission in our DFT code (96 atoms): 632 s on 32 vCPUs (AMD EPYC 9755).", "PBEsol transmission in our DFT code (96 atoms): 273 s on 32 vCPUs (AMD EPYC).", "LAK transmission in our DFT code (96 atoms): 502 s on 32 vCPUs (Intel Xeon)."]}